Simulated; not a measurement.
{"formula": "MgZr3NiIr2Al2", "space_group": "Amm2", "property": "relaxed structure and formation energy", "method": {"name": "r²SCAN", "program": "dft", "known_error": "On alloys and other crystals with few anions or none in our tests, it missed measured formation enthalpies by 0.05 eV per atom and volumes by 1.5% on average. Its competing phases and elements may have used any of our builds. Put on one zero, their energies agreed within 0.13 meV per atom in nine of ten, but about one magnetic run in fifty ended in another state."}, "notes": ["A learned potential took the relaxation's first steps, and DFT finished it. No distortion of lower symmetry was looked for, except any that an order of spins or orbitals brings, so the crystal may be unstable against one.", "The values with spin–orbit coupling rest on a further run, with no atom moved. All the others leave it out.", "The hull is built from a list of measured and predicted phases of these elements, in the same method. Most of those were relaxed by a learned potential and then loosely by DFT, which in a few left the potential's cell as it was.", "In our tests the cohesive energies of 22 transition metals missed by 0.4 eV per atom on average, and a compound carries its elements' errors in proportion.", "The states at the Fermi level are averaged over about 0.1 eV.", "A label such as Zr1 counts that element's sites, in the structure's order.", "The formation energy is relative to hcp Mg, ω-Zr (lower in r²SCAN than its usual form), ferromagnetic fcc Ni, fcc Ir and fcc Al.", "Our list of phases has no other structure of this formula, so none was compared."], "values": {"formation_energy_eV_per_atom": -0.772, "energy_above_hull_meV_per_atom": 28, "cohesive_energy_eV_per_atom": 5.76, "band_gap_eV": 0.0, "states_at_fermi_level_per_eV_per_atom": 0.57, "unenhanced_sommerfeld_coefficient_mJ_per_K2_per_mol_of_atoms": 1.33, "density_g_per_cm3": 8.51, "volume_Å3_per_atom": 17.25, "magnetic_order": "none", "formation_energy_with_spin_orbit_eV_per_atom": -0.772, "band_gap_with_spin_orbit_eV": 0.0, "states_at_fermi_level_with_spin_orbit_per_eV_per_atom": 0.58, "dimensions_of_bonding": 3, "is_polar": true, "nearest_neighbours_Å": {"Ni–Al": 2.43, "Mg–Ni": 2.57, "Zr–Ir": 2.73, "Zr–Ni": 2.76}, "neighbours": {"Mg": "2 Ni at 2.57 Å, 2 Ir at 2.81 Å, 2 Al at 3.04 Å and 6 Zr (2 at 3.09 and 4 at 3.12 Å)", "Zr1": "1 Ni at 2.76 Å, 4 Ir at 2.81 Å, 4 Al at 3.07 Å, 2 Mg at 3.09 Å and 2 Zr at 3.48 Å", "Zr2": "4 Ir (2 at 2.73 and 2 at 2.81 Å), 4 Al (2 at 3.00 and 2 at 3.11 Å), 1 Ni at 3.04 Å, 2 Mg at 3.12 Å and 2 Zr at 3.48 Å", "Ni": "4 Al at 2.43 Å, 2 Mg at 2.57 Å and 3 Zr (1 at 2.76 and 2 at 3.04 Å)", "Ir": "6 Zr (2 at 2.73 and 4 at 2.81 Å), 2 Al at 2.73 and 2.75 Å and 1 Mg at 2.81 Å", "Al": "2 Ni at 2.43 Å (92° apart), 2 Ir at 2.73 and 2.75 Å, 6 Zr (2 at 3.00, 2 at 3.07 and 2 at 3.11 Å), 1 Mg at 3.04 Å and 1 Al at 3.05 Å"}, "shortest_distances_of_other_pairs_Å": {"Mg–Mg": 3.48, "Ni–Ni": 3.48, "Ir–Ir": 3.48}, "lowest_mixture_of_other_formulas": [{"formula": "Zr6Ir5Al7", "space_group": "P6_3/mcm", "share_of_atoms": 0.364, "formation_energy_eV_per_atom": -1.01, "structure_is_by_analogy": true}, {"formula": "MgZrIr", "space_group": "Pnma", "share_of_atoms": 0.333, "formation_energy_eV_per_atom": -0.685, "structure_is_by_analogy": true}, {"formula": "ZrNiAl", "space_group": "P-62m", "share_of_atoms": 0.182, "formation_energy_eV_per_atom": -0.677, "structure_is_from": "the Materials Project"}, {"formula": "Ni2ZrAl", "space_group": "P6_3/mmc", "share_of_atoms": 0.081, "formation_energy_eV_per_atom": -0.639, "structure_is_from": "OQMD"}, {"formula": "Zr2NiIr", "space_group": "Pmn2_1", "share_of_atoms": 0.04, "formation_energy_eV_per_atom": -0.73, "structure_is_by_analogy": true}], "energy_above_that_mixture_meV_per_atom": 28}, "structure": {"cell": {"a": 3.482, "b": 12.393, "c": 7.194}, "sites": [["Mg", "2a", 0, 0, 0], ["Zr", "2b", 0.5, 0, 0.3545], ["Zr", "4e", 0.5, 0.2078, 0.9615], ["Ni", "2b", 0.5, 0, 0.7378], ["Ir", "4d", 0, 0.1694, 0.2604], ["Al", "4d", 0, 0.1229, 0.6343]], "relaxed_in": "r²SCAN", "before_relaxation": {"source": "a calculated one from the Open Quantum Materials Database", "space_group": "Amm2", "cell": {"a": 3.512, "b": 12.43, "c": 7.236}, "sites": [["Mg", "2a", 0, 0, 0], ["Zr", "2b", 0.5, 0, 0.3533], ["Zr", "4e", 0.5, 0.2068, 0.9575], ["Ni", "2b", 0.5, 0, 0.7365], ["Ir", "4d", 0, 0.169, 0.2569], ["Al", "4d", 0, 0.1237, 0.631]]}}, "notes_on_the_results": {"notes": ["No lower state came from starting with parallel spins."]}, "run_times": {"relaxation_and_ground_state": ["The learned potential PET-OMat, first guess at the structure, which DFT may not use (9 atoms): 10 s on 4 vCPUs (Intel Xeon).", "r²SCAN single point, 5 runs (9 atoms): from 14 s (224 k-points, light settings) to 33 s (576 k-points) on 4 vCPUs (AMD EPYC), summing to 1.8 min.", "r²SCAN relaxation, 2 runs (9 atoms): 13 s (275 k-points, 6 steps) and 27 s (576 k-points, 5 steps) on 16 vCPUs.", "r²SCAN single point with band energies (9 atoms, 324 k-points, bands at 228 k-points): 10 s on 16 vCPUs (AMD EPYC).", "r²SCAN single point with density of states (9 atoms, 144 k-points, 1,152-point k-mesh for the density of states): 11 s on 16 vCPUs (AMD EPYC).", "r²SCAN+SOC single point with density of states (9 atoms, 144 k-points, 1,152-point k-mesh for the density of states): 58 s on 16 vCPUs (AMD EPYC).", "Together these used 40 vCPU-minutes."]}}